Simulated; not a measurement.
{"formula": "RbF", "space_group": "Fm-3m", "property": "the elastic constants, and the bulk, shear and Young's moduli", "method": {"name": "small strains, starting from the crystal as relaxed in LAK", "program": "VASP 6.6.1", "run_in": "LAK", "as_run": ["VASP strained the relaxed crystal, in LAK."], "in_general": "The cell is strained slightly along each independent direction, its atoms are relaxed, and the elastic constants are read from the stresses, in the ground state's own method and magnetic order. The moduli are Hill's means for a dense polycrystal at 0 K. They say how a perfect crystal gives at first, and nothing of when it yields or breaks. Our DFT code, VASP or ABINIT gives the forces and stresses, and our own scripts fit the constants to them. Outside our DFT code they also relax the atoms, and they correct VASP's stress for its cutoff."}, "notes": ["VASP strained the relaxed crystal, in LAK."], "caution": "Some of these results are doubtful; see the notes after them.", "values": {"bulk_modulus_in_GPa": 36, "shear_modulus_in_GPa": 16, "Young's_modulus_in_GPa": 42}, "structure": {"cell": {"a": 5.597}, "sites": [["Rb", "4a", 0, 0, 0], ["F", "4b", 0.5, 0.5, 0.5]], "relaxed_in": "LAK", "starting_structure": "a measured one from the Crystallography Open Database"}, "notes_on_the_results": {"notes": ["Elastic constants in GPa (atoms relaxed under strains of about 1%): C₁₁ = 78.5, C₁₂ = 15.0, C₄₄ = 10.0.", "A polycrystal, by Hill's mean: bulk modulus 36.1 GPa, shear modulus 16.2 GPa, Young's modulus 42.4 GPa, Poisson's ratio 0.30. The crystal is so anisotropic that the mean is only a rough guide, since Reuss's and Voigt's bounds put the shear modulus between 13.8 and 18.7 GPa."]}, "run_times": {"this_calculation": ["The learned potential PET-OMat, finite-difference Hessian to precondition DFT's relaxation, 2 runs (2 atoms): 1 s each on 4 vCPUs (AMD EPYC).", "VASP, LAK relaxation in a fixed cell for the elastic constants, 2 runs (2 atoms, 432 k-points, 1 step): 38 to 39 s each on 4 vCPUs (AMD EPYC).", "Together these used 5.3 vCPU-minutes."]}}